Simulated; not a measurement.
{"formula": "ScAuGaAl", "space_group": "Pmmm", "property": "Bader charges", "method": {"name": "r²SCAN, with Bader's analysis of the density", "program": "our DFT code", "known_error": "In our tests on over 100 crystals, our DFT code's and VASP's mean charges of an element differed by 0.01 e in the median, and by about 0.3 e at most, in perchlorates, where our DFT code's match a calculation with all the electrons."}, "notes": ["A Bader charge is not an oxidation state: in a salt it's usually smaller, and in an alloy it also counts how the atoms share the space.", "Our own script averages the atoms' charges, and gives any maximum of the density on a bond between two like atoms of a non-metal or metalloid to those atoms.", "Electrons between the atoms, as in an electride, count as an atom's unless the density has a maximum there.", "The values leave out spin–orbit coupling."], "structure": {"cell": {"a": 4.006, "b": 4.098, "c": 4.196}, "sites": [["Sc", "1a", 0, 0, 0], ["Au", "1d", 0.5, 0, 0.5], ["Ga", "1f", 0.5, 0.5, 0], ["Al", "1g", 0, 0.5, 0.5]], "relaxed_in": "r²SCAN", "starting_structure": "a calculated one from the Alexandria database"}, "values": {"mean_charges_e": {"Sc": 1.49, "Au": -1.67, "Ga": -0.52, "Al": 0.7}, "mean_basin_volumes_Å3": {"Sc": 10.8, "Au": 25.9, "Ga": 18.9, "Al": 13.4}}, "ground_state": {"method": "r²SCAN", "program": "our DFT code", "energy_above_hull_meV_per_atom": 106, "magnetic_order": "none"}, "run_times": {"this_property": ["Our DFT code, r²SCAN single point with Bader charges (4 atoms, 3,120 k-points): 29 s on 4 vCPUs (AMD EPYC)."]}}